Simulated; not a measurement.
{"formula": "La3N2Se", "space_group": "P-3m1", "property": "Bader charges", "method": {"name": "r²SCAN, with Bader's analysis of the density", "program": "our DFT code", "known_error": "In our tests on over 100 crystals, our DFT code's and VASP's mean charges of an element differed by 0.01 e in the median, and by about 0.3 e at most, in perchlorates, where our DFT code's match a calculation with all the electrons."}, "notes": ["Sites are numbered by element in the order of the structure's list, and are given only where an element's atoms differ by 0.05 e or more.", "A Bader charge is not an oxidation state: in a salt it's usually smaller, and in an alloy it also counts how the atoms share the space.", "Our own script averages the atoms' charges, and gives any maximum of the density on a bond between two like atoms of a non-metal or metalloid to those atoms.", "Electrons between the atoms, as in an electride, count as an atom's unless the density has a maximum there."], "structure": {"cell": {"a": 3.858, "c": 10.005}, "sites": [["La", "1a", 0, 0, 0], ["La", "2d", "1/3", "2/3", 0.2892], ["N", "2d", "1/3", "2/3", 0.8409], ["Se", "1b", 0, 0, 0.5]], "relaxed_in": "r²SCAN", "starting_structure": "a calculated one from the Open Quantum Materials Database"}, "values": {"mean_charges_e": {"La": 1.67, "N": -1.85, "Se": -1.31}, "charges_of_unlike_sites_e": {"La1": 1.63, "La2": 1.69}, "mean_basin_volumes_Å3": {"La": 21.3, "N": 17.5, "Se": 30.2}}, "ground_state": {"method": "r²SCAN", "program": "our DFT code", "energy_above_hull_meV_per_atom": 0, "magnetic_order": "none"}, "run_times": {"this_property": ["Our DFT code, r²SCAN single point with Bader charges (6 atoms, 845 k-points): 13 s on 4 vCPUs (AMD EPYC)."]}}